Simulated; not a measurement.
{"formula": "MgPd8Ga2", "space_group": "C2/m", "property": "relaxed structure and formation energy", "method": {"name": "r²SCAN", "program": "dft", "known_error": "On alloys and other crystals with few anions or none in our tests, it missed measured formation enthalpies by 0.05 eV per atom and volumes by 1.5% on average. Its competing phases and elements may have used any of our builds. Put on one zero, their energies agreed within 0.13 meV per atom in nine of ten, but about one magnetic run in fifty ended in another state."}, "notes": ["A learned potential took the relaxation's first steps, and DFT finished it. No distortion of lower symmetry was looked for, except any that an order of spins or orbitals brings, so the crystal may be unstable against one.", "The hull is built from a list of measured and predicted phases of these elements, in the same method. Most of those were relaxed by a learned potential and then loosely by DFT, which in a few left the potential's cell as it was.", "In our tests the cohesive energies of 22 transition metals missed by 0.4 eV per atom on average, and a compound carries its elements' errors in proportion.", "The states at the Fermi level are averaged over about 0.1 eV.", "A label such as Pd1 counts that element's sites, in the structure's order.", "The formation energy is relative to hcp Mg, fcc Pd (ferromagnetic in r²SCAN, unlike the real metal; the moments lower that metal by about 10 meV per Pd atom) and α-Ga.", "Our list of phases has no other structure of this formula, so none was compared."], "structure": {"cell": {"a": 13.585, "b": 4.083, "c": 6.294, "beta": 109.97}, "sites": [["Mg", "2a", 0, 0, 0], ["Pd", "4i", 0.104, 0, 0.4706], ["Pd", "4i", 0.1779, 0, 0.9311], ["Pd", "4i", 0.346, 0, 0.7784], ["Pd", "4i", 0.4591, 0, 0.2705], ["Ga", "4i", 0.2828, 0, 0.3398]], "relaxed_in": "r²SCAN", "before_relaxation": {"source": "a calculated one from the Alexandria database", "space_group": "C2/m", "cell": {"a": 13.711, "b": 4.123, "c": 6.352, "beta": 109.93}, "sites": [["Mg", "2a", 0, 0, 0], ["Pd", "4i", 0.1035, 0, 0.4701], ["Pd", "4i", 0.178, 0, 0.9306], ["Pd", "4i", 0.3465, 0, 0.78], ["Pd", "4i", 0.459, 0, 0.2702], ["Ga", "4i", 0.2826, 0, 0.3403]]}}, "values": {"formation_energy_eV_per_atom": -0.507, "energy_above_hull_meV_per_atom": 30, "cohesive_energy_eV_per_atom": 4.16, "band_gap_eV": 0.0, "states_at_fermi_level_per_eV_per_atom": 0.35, "unenhanced_sommerfeld_coefficient_mJ_per_K2_per_mol_of_atoms": 0.83, "density_g_per_cm3": 10.28, "volume_Å3_per_atom": 14.91, "magnetic_order": "none", "dimensions_of_bonding": 3, "is_polar": false, "nearest_neighbours_Å": {"Pd–Ga": 2.48, "Mg–Pd": 2.6}, "neighbours": {"Mg": "12 Pd at 2.60 to 2.91 Å [cuboctahedron]", "Pd1": "3 Ga (2 at 2.59 and 1 at 2.82 Å), 8 Pd at 2.72 to 2.97 Å and 1 Mg at 2.81 Å", "Pd2": "3 Ga (1 at 2.48 and 2 at 2.83 Å), 1 Mg at 2.60 Å and 8 Pd (1 at 2.72, 5 at 2.76 and 2 at 2.83 Å) [cuboctahedron]", "Pd3": "3 Ga (1 at 2.60 and 2 at 2.63 Å), 7 Pd at 2.76 to 2.95 Å and 2 Mg at 2.91 Å", "Pd4": "1 Ga at 2.58 Å, 9 Pd at 2.72 to 2.95 Å and 2 Mg at 2.83 Å [cuboctahedron]", "Ga": "10 Pd at 2.48 to 2.83 Å"}, "shortest_distances_of_other_pairs_Å": {"Ga–Ga": 3.2, "Mg–Ga": 3.7}, "lowest_mixture_of_other_formulas": [{"formula": "Pd13Ga5", "space_group": "C2/m", "share_of_atoms": 0.56, "formation_energy_eV_per_atom": -0.558, "structure_is_from": "the Materials Project"}, {"formula": "MgPd5", "space_group": "Cmmm", "share_of_atoms": 0.23, "formation_energy_eV_per_atom": -0.334, "structure_is_from": "Alexandria"}, {"formula": "Mg2Pd5Ga", "space_group": "Pbam", "share_of_atoms": 0.21, "formation_energy_eV_per_atom": -0.704, "structure_is_from": "Alexandria"}], "energy_above_that_mixture_meV_per_atom": 30}, "notes_on_the_results": {"notes": ["The relaxed crystal is itself among the listed phases, one from Alexandria.", "No lower state came from starting with parallel spins."]}, "run_times": {"relaxation_and_ground_state": ["The learned potential PET-MAD, first guess at the structure, which DFT may not use (11 atoms): 14 s on 4 vCPUs (AMD EPYC).", "r²SCAN single point, 2 runs (11 atoms): 16 s (225 k-points, light settings) and 17 s (72 k-points, spin-polarised) on 4 vCPUs (AMD EPYC).", "r²SCAN single point, 3 runs (11 atoms): from 11 s (225 k-points, spin-polarised, light settings) to 16 s (560 k-points) on 16 vCPUs (AMD EPYC), summing to 38 s.", "r²SCAN relaxation (11 atoms, 243 k-points, 6 steps): 15 s on 16 vCPUs (AMD EPYC).", "r²SCAN single point with band energies (11 atoms, 300 k-points, bands at 348 k-points): 15 s on 16 vCPUs (AMD EPYC).", "Together these used 21 vCPU-minutes."]}}